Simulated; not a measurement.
{"formula": "Hg3Te2S", "space_group": "Cmc2_1", "property": "electronic permittivity and Born charges", "method": {"name": "HSE06 perturbation theory, with the ions held, on the structure from r²SCAN+rVV10", "program": "dft", "known_error": "In our tests of HSE06 on 19 crystals without moments, the electronic permittivity was typically 2% from the measured one, and at worst 35% too low."}, "notes": ["HSE06, or a U, can also open a gap in a crystal that is really a metal, and an insulator's response then doesn't apply to it.", "The structure's stability wasn't tested in HSE06."], "caution": "Some of these results are doubtful; see the notes after them.", "values": {"electronic_permittivity": null, "refractive_index": null, "principal_refractive_indices": null, "birefringence": null, "reflectance_below_the_gap": null, "electronic_polarisability_Å3_per_formula_unit": null, "electronic_permittivity_tensor": null, "born_charges_e": null}, "structure": {"cell": {"a": 13.4, "b": 7.676, "c": 7.326}, "sites": [["Hg", "4a", 0, 0.1489, 0], ["Hg", "8b", 0.1555, 0.3214, 0.455], ["Te", "8b", 0.1626, 0.328, 0.8419], ["S", "4a", 0, 0.1563, 0.3481]], "relaxed_in": "r²SCAN+rVV10", "starting_structure": "a calculated one from the Alexandria database"}, "ground_state": {"method": "r²SCAN+rVV10", "program": "dft", "energy_above_hull_meV_per_atom": 28, "magnetic_order": "none"}, "notes_on_the_results": {"notes": ["The numbers that follow are only as calculated, and are too unsure to count as results. The response to a field didn't converge with the k-points of our usual mesh, and no finer one was run. The DFT code puts the error of ε∞ at 20. In HSE06 the least direct gap is under our limit of 0.3 eV, below which the response to a field may not be converged.", "Electronic permittivity ε∞, with the ions held: 10.55 along a, 10.02 along b and 10.17 along c, with a mean of 10.25. Well below the gap and above the vibrations, the mean gives a refractive index of 3.201, and the birefringence is 0.083.", "Born charges in e, as means over directions: Hg1 +2.85, Hg2 +2.75, Te −2.45, S −3.46.", "The crystal has no gap in r²SCAN+rVV10, and a separate run found one of 0.13 eV in HSE06. Band gap in HSE06, with spin–orbit coupling: none, or under 0.05 eV, against 0.13 eV without it.", "Where the gap without exact exchange is narrow or closed, as it is here, HSE06's electronic permittivity can be far off.", "The remaining notes are on the crystal's structure and ground state.", "The ground state's bands, in r²SCAN+rVV10, touch or overlap only slightly, and that functional can close a real gap."]}, "run_times": {"this_property": ["HSE06 single point (12 atoms, 3×3×3 k-mesh): 43 s on 16 vCPUs (AMD EPYC).", "HSE06 DFPT permittivity and Born charges with their ground state (12 atoms, 3×3×3 k-mesh, 6×6×6 k-mesh for the field's response in a reduced basis, 2×2×2 k-mesh for the exact exchange in that response): 76 min on 32 vCPUs (Intel Xeon).", "Together these used 41 vCPU-hours."]}}